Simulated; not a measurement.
{"formula": "Hf3CoPd2Al3", "space_group": "P-62m", "property": "orbital make-up of the electronic states", "method": {"name": "r²SCAN, with Löwdin's projections of the states", "program": "our DFT code", "known_error": "In our tests on 61 crystals, our DFT code and VASP agreed within 0.05 eV on a centre and 1 point on a share nine times in ten, but another choice of orbitals often changes a share by 10 to 60% of itself, and typically moves a centre by 0.1 eV, or by 0.3 for an early metal's d and 0.7 for a metal's p."}, "notes": ["Our DFT code projects the states on free atoms' orbitals, made orthogonal by Löwdin's method, and our own script averages over energy, so counts and shares are approximate.", "A shell's centre is the mean energy of the middle 80% of its filled states, over all its element's atoms, and its marks are the means around their 10% and 90% points. Its count includes its share of the bonds, so a formally empty shell has one too.", "Energies are from the Fermi level, and states are counted down to −12 eV, or −17 for Hf 5d and Al 3p. A shell may have gaps between its marks, so its centre is a mean and needn't be a level. Weight in a distant band can pull a mark far out, and the centre too.", "Densities of states are of both spins, and are converged to about 5%, except beside narrow peaks and in dips. Those at the Fermi level are averaged over about 0.1 eV, so beside a steep edge they take in its tail.", "The rest of the states lies in shells that aren't named, such as most elements' outer s, or in no orbital, as between the atoms. Most metals' empty p shells aren't projected on, so their neighbours' counts and shares take in part of that weight.", "These states are calculated without spin–orbit coupling, which would split Hf 5d.", "The remaining notes are on the crystal's structure and ground state.", "r²SCAN puts the magnetic metals Cr, Fe and Co too low in energy beside many of their compounds, so one that has been made can seem unstable, most of all where that element is among its competing phases."], "values": {"filled_shells": {"Hf 5d": {"electrons_per_atom": 3.0, "centre_eV": -2.49, "lower_mark_eV": -5.5, "upper_mark_eV": -0.3}, "Co 3d": {"electrons_per_atom": 8.0, "centre_eV": -1.55, "lower_mark_eV": -2.9, "upper_mark_eV": -0.4}, "Pd 4d": {"electrons_per_atom": 9.1, "centre_eV": -4.21, "lower_mark_eV": -5.2, "upper_mark_eV": -2.8}, "Al 3p": {"electrons_per_atom": 2.4, "centre_eV": -2.95, "lower_mark_eV": -6.4, "upper_mark_eV": -0.4}}, "states_at_the_fermi_level_per_eV_per_atom": 0.65, "mean_states_per_eV_per_atom_in_ranges_from_the_fermi_level": {"−1.5 to 0 eV": 0.84, "−0.3 to 0 eV": 0.83, "0 to 0.3 eV": 0.32, "0 to 1.5 eV": 0.51}, "shares_at_the_fermi_level_percent": {"Hf 5d": 39, "Al 3p": 27, "Co 3d": 19, "Pd 4d": 6, "the rest": 9}, "states_at_the_fermi_level_per_eV_per_atom_of_its_element": {"Hf 5d": 0.75, "Co 3d": 1.1, "Pd 4d": 0.19, "Al 3p": 0.52}}, "structure": {"cell": {"a": 7.089, "c": 3.436}, "sites": [["Hf", "3f", 0.392, 0, 0], ["Co", "1a", 0, 0, 0], ["Pd", "2d", "1/3", "2/3", 0.5], ["Al", "3g", 0.7532, 0, 0.5]], "relaxed_in": "r²SCAN", "starting_structure": "a calculated one from the Open Quantum Materials Database"}, "ground_state": {"method": "r²SCAN", "program": "our DFT code", "energy_above_hull_meV_per_atom": 31, "magnetic_order": "none"}, "notes_on_the_results": {"notes": ["Within 1.5 eV of the Fermi level the density of states, per eV and atom and averaged over about 0.1 eV, is highest (1.41) at −1.45 eV. It stays above half of that from −1.63 to −1.27 eV, which reaches beyond those 1.5 eV. Within 1.5 eV of the Fermi level it is lowest (0.26) at +0.25 eV."]}, "run_times": {"this_property": ["Our DFT code, r²SCAN single point with density of states (9 atoms, 360 k-points, 2,299-point k-mesh for the density of states): 33 s on 16 vCPUs (AMD EPYC)."]}}